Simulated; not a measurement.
{"series": "added S (1/2 for each (1×1) cell), on bare fcc (110) faces of the class: metal", "what_changes": "the material, and with it the slab's cell and thickness", "about": "These values are gathered from the members' own records, and the series may have further members that aren't given here. A pair of members is compared in the methods that have both. The methods disagree on it if two put it in opposite orders, each by more than any stated margin, and it's otherwise too close to tell if one is within that margin. Signs are counted likewise. A percentage is null where the mean size is within the margin. Agreement between methods doesn't show that they're right.", "quantities": [{"quantity": "the mean energy of 1/2 S₂(g) → S(surface), in eV", "methods_and_checks": ["r²SCAN+rVV10, on the lowest structures that a search on learned potentials and DFT's relaxations found. A mean or a change counts from the starting surface. RPBE and rev-vdW-DF2 are single points on the r²SCAN+rVV10 structures and lattice, and of those only rev-vdW-DF2 has dispersion. The cell keeps the untreated lattice, so a modified layer can be strained. Energies have no zero-point, thermal or spin–orbit terms, and none is a barrier. Against measurements, r²SCAN+rVV10 overbound atoms on metals by a mean 12% of their bonds (28% for halogens), where RPBE erred by 5%, and its shifts of levels were off by 38%. Both missed our marks."], "members": [{"member": "bare Al(110), at 4.4 per nm²", "note": "Back bonds broken in the cell: 8. Added atoms that lie beneath a neighbour: 0. Atoms other than H, N, O, S and halogens that lie over 1.2 Å from the starting places that they best match: 2 Al (up to 2.3 Å).", "r²SCAN+rVV10": -2.69, "RPBE": -2.19, "rev-vdW-DF2": -2.58}, {"member": "bare Cu(110), at 5.6 per nm²", "note": "The added atoms lie on the surface, and break none of its back bonds.", "r²SCAN+rVV10": -2.68, "RPBE": -1.92, "rev-vdW-DF2": -2.39}], "agreement": {"margin": 0.03, "all methods": {"on_each_member's_sign": {"agree": 2, "disagree": 0}, "on_each_pair's_order": {"agree": 0, "disagree": 0, "too_close_to_tell": 1}}, "RPBE against r²SCAN+rVV10": {"on_each_member's_sign": {"agree": 2, "disagree": 0}, "on_each_pair's_order": {"agree": 0, "disagree": 0, "too_close_to_tell": 1}, "mean_difference": 0.63, "mean_absolute_difference_as_percent_of_the_mean_size": 23.5, "mean_absolute_difference_in_changes_between_members_as_percent_of_their_mean_size": null}, "rev-vdW-DF2 against r²SCAN+rVV10": {"on_each_member's_sign": {"agree": 2, "disagree": 0}, "on_each_pair's_order": {"agree": 0, "disagree": 0, "too_close_to_tell": 1}, "mean_difference": 0.2, "mean_absolute_difference_as_percent_of_the_mean_size": 7.4, "mean_absolute_difference_in_changes_between_members_as_percent_of_their_mean_size": null}}}, {"quantity": "the change of the work function, in eV", "methods_and_checks": [{"for": ["bare Al(110), at 4.4 per nm²"], "about": "r²SCAN+rVV10, on the lowest structures that a search on learned potentials and DFT's relaxations found. A mean or a change counts from the starting surface. RPBE and rev-vdW-DF2 are single points on the r²SCAN+rVV10 structures and lattice, and of those only rev-vdW-DF2 has dispersion. The cell keeps the untreated lattice, so a modified layer can be strained. Energies have no zero-point, thermal or spin–orbit terms, and none is a barrier. Against measurements, r²SCAN+rVV10 overbound atoms on metals by a mean 12% of their bonds (28% for halogens), where RPBE erred by 5%, and its shifts of levels were off by 38%. Both missed our marks. A rebuilt layer's shift of levels depends on the structure that its search ended in, which all the methods share. In 76 such layers a second search moved it by a mean 22% (0.24 eV) in r²SCAN+rVV10, and by up to 2 eV, with a change of sign. It moved 78 plain overlayers' shifts by a mean 4%, and seven of those by 0.05 to 0.5 eV."}, {"for": ["bare Cu(110), at 5.6 per nm²"], "about": "r²SCAN+rVV10, on the lowest structures that a search on learned potentials and DFT's relaxations found. A mean or a change counts from the starting surface. RPBE and rev-vdW-DF2 are single points on the r²SCAN+rVV10 structures and lattice, and of those only rev-vdW-DF2 has dispersion. The cell keeps the untreated lattice, so a modified layer can be strained. Energies have no zero-point, thermal or spin–orbit terms, and none is a barrier. Against measurements, r²SCAN+rVV10 overbound atoms on metals by a mean 12% of their bonds (28% for halogens), where RPBE erred by 5%, and its shifts of levels were off by 38%. Both missed our marks."}], "members": [{"member": "bare Al(110), at 4.4 per nm²", "r²SCAN+rVV10": 0.08, "RPBE": 0.12, "rev-vdW-DF2": 0.15}, {"member": "bare Cu(110), at 5.6 per nm²", "r²SCAN+rVV10": 0.66, "RPBE": 0.63, "rev-vdW-DF2": 0.52}], "agreement": {"margin": 0.03, "all methods": {"on_each_member's_sign": {"agree": 2, "disagree": 0}, "on_each_pair's_order": {"agree": 1, "disagree": 0}}, "RPBE against r²SCAN+rVV10": {"on_each_member's_sign": {"agree": 2, "disagree": 0}, "on_each_pair's_order": {"agree": 1, "disagree": 0}, "mean_difference": 0.005, "mean_absolute_difference_as_percent_of_the_mean_size": 9.5, "mean_absolute_difference_in_changes_between_members_as_percent_of_their_mean_size": 12.1}, "rev-vdW-DF2 against r²SCAN+rVV10": {"on_each_member's_sign": {"agree": 2, "disagree": 0}, "on_each_pair's_order": {"agree": 1, "disagree": 0}, "mean_difference": -0.035, "mean_absolute_difference_as_percent_of_the_mean_size": 28.4, "mean_absolute_difference_in_changes_between_members_as_percent_of_their_mean_size": 36.2}}}]}